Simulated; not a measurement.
{"formula": "Ti2Ni3Pt3", "space_group": "Pmmm", "property": "relaxed structure and formation energy", "method": {"name": "r²SCAN", "program": "dft", "known_error": "On alloys and other crystals with few anions or none in our tests, it missed measured formation enthalpies by 0.05 eV per atom and volumes by 1.5% on average. Its competing phases and elements may have used any of our builds. Put on one zero, their energies agreed within 0.13 meV per atom in nine of ten, but about one magnetic run in fifty ended in another state."}, "notes": ["A learned potential took the relaxation's first steps, and DFT finished it. No distortion of lower symmetry was looked for, except any that an order of spins or orbitals brings, so the crystal may be unstable against one.", "The values with spin–orbit coupling rest on a further run, with no atom moved. All the others leave it out.", "The hull is built from a list of measured and predicted phases of these elements, in the same method. Most of those were relaxed by a learned potential and then loosely by DFT, which in a few left the potential's cell as it was.", "In our tests the cohesive energies of 22 transition metals missed by 0.4 eV per atom on average, and a compound carries its elements' errors in proportion.", "The states at the Fermi level are averaged over about 0.1 eV.", "A label such as Ni1 counts that element's sites, in the structure's order.", "The formation energy is relative to ω-Ti (lower in r²SCAN than its usual form), ferromagnetic fcc Ni and fcc Pt.", "Our list of phases has no other structure of this formula, so none was compared."], "values": {"formation_energy_eV_per_atom": -0.738, "energy_above_hull_meV_per_atom": 5, "cohesive_energy_eV_per_atom": 5.78, "band_gap_eV": 0.0, "states_at_fermi_level_per_eV_per_atom": 0.18, "unenhanced_sommerfeld_coefficient_mJ_per_K2_per_mol_of_atoms": 0.42, "density_g_per_cm3": 13.37, "volume_Å3_per_atom": 13.3, "magnetic_order": "none", "formation_energy_with_spin_orbit_eV_per_atom": -0.732, "band_gap_with_spin_orbit_eV": 0.0, "states_at_fermi_level_with_spin_orbit_per_eV_per_atom": 0.18, "dimensions_of_bonding": 3, "is_polar": false, "nearest_neighbours_Å": {"Ni–Pt": 2.6, "Ti–Ni": 2.6}, "neighbours": {"Ti": "6 Ni (2 at 2.60, 2 at 2.63 and 2 at 2.72 Å) and 6 Pt (4 at 2.65 and 2 at 2.69 Å) [cuboctahedron]", "Ni1": "4 Ti at 2.60 Å, 4 Pt at 2.63 Å and 4 Ni at 2.65 Å [cuboctahedron]", "Ni2": "4 Pt at 2.60 Å, 4 Ti at 2.63 Å and 4 Ni at 2.65 Å [cuboctahedron]", "Ni3": "8 Pt (4 at 2.65 and 4 at 2.70 Å) and 4 Ti at 2.72 Å [cuboctahedron]", "Pt1": "4 Ni at 2.65 Å, 4 Ti at 2.69 Å and 4 Pt at 2.73 Å [cuboctahedron]", "Pt2": "6 Ni (2 at 2.60, 2 at 2.63 and 2 at 2.70 Å), 4 Ti at 2.65 Å and 2 Pt at 2.73 Å [cuboctahedron]"}, "shortest_distances_of_other_pairs_Å": {"Ti–Ti": 3.65}, "lowest_mixture_of_other_formulas": [{"formula": "TiNiPt2", "space_group": "P4/mmm", "share_of_atoms": 0.5, "formation_energy_eV_per_atom": -0.821, "structure_is_from": "Alexandria"}, {"formula": "TiNi2Pt", "space_group": "Cmcm", "share_of_atoms": 0.5, "formation_energy_eV_per_atom": -0.666, "structure_is_by_analogy": true}], "energy_above_that_mixture_meV_per_atom": 5}, "structure": {"cell": {"a": 3.714, "b": 3.794, "c": 7.553}, "sites": [["Ti", "2q", 0, 0, 0.2416], ["Ni", "1b", 0.5, 0, 0], ["Ni", "1e", 0, 0.5, 0], ["Ni", "1g", 0, 0.5, 0.5], ["Pt", "1d", 0.5, 0, 0.5], ["Pt", "2t", 0.5, 0.5, 0.2407]], "relaxed_in": "r²SCAN", "before_relaxation": {"source": "a calculated one from the Alexandria database", "space_group": "Pmmm", "cell": {"a": 3.747, "b": 3.827, "c": 7.623}, "sites": [["Ti", "2q", 0, 0, 0.2422], ["Ni", "1b", 0.5, 0, 0], ["Ni", "1e", 0, 0.5, 0], ["Ni", "1g", 0, 0.5, 0.5], ["Pt", "1d", 0.5, 0, 0.5], ["Pt", "2t", 0.5, 0.5, 0.241]]}}, "notes_on_the_results": {"notes": ["The relaxed crystal is itself among the listed phases, one from Alexandria.", "No lower state came from starting with parallel spins.", "Its electrons could fill whole bands, but these overlap the next by at least 0.95 eV."]}, "run_times": {"relaxation_and_ground_state": ["The learned potential PET-OMat, first guess at the structure, which DFT may not use (8 atoms): 7 s on 4 vCPUs (AMD EPYC).", "r²SCAN single point, 5 runs (8 atoms): from 7 s (294 k-points, light settings) to 17 s (800 k-points) on 4 vCPUs (AMD EPYC), summing to 59 s.", "r²SCAN relaxation (8 atoms, 392 k-points, 5 steps): 10 s on 16 vCPUs (AMD EPYC).", "r²SCAN single point with band energies (8 atoms, 448 k-points, bands at 342 k-points): 9 s on 16 vCPUs (AMD EPYC).", "r²SCAN single point with density of states (8 atoms, 160 k-points, 1,280-point k-mesh for the density of states): 13 s on 4 vCPUs (AMD EPYC).", "r²SCAN+SOC single point with density of states (8 atoms, 160 k-points, 1,280-point k-mesh for the density of states): 25 s on 16 vCPUs (AMD EPYC).", "Together these used 17 vCPU-minutes."]}}